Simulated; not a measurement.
{"formula": "CsPuF3", "space_group": "C2/m", "property": "band gap", "method": {"name": "HSE06, without phonons or spin–orbit coupling", "program": "dft", "known_error": "We have no test on such magnets, and in our tests on four magnetic dioxides of actinides HSE06 missed the measured gap by 0.3 eV on average."}, "notes": ["Whether the gap is direct is judged in the zone of the magnetic cell, which is twice as large as the crystal's primitive cell and folds its bands.", "Spin–orbit coupling, which is left out, splits a partly filled f shell, and may change this gap markedly.", "The remaining notes are on the crystal's structure and ground state.", "A partly filled 5f shell has several states in r²SCAN, and a calculation can end in one that is up to 0.1 eV per atom above the lowest, with another gap and another ranking of the magnetic orders. An order of the 5f electrons can distort a crystal far more here than it really does: in our tests it strained a cubic one by 3.5%.", "r²SCAN puts the filled 5f levels of plutonium too high and the empty ones too low, so the real gap may be much wider than r²SCAN's, as it was by 1.5 to 2 eV in our tests of three dioxides.", "r²SCAN can choose the wrong magnetic order, or give one to a crystal that really has none."], "caution": "The crystal's structure or ground state is in some doubt; see the notes after the results.", "values": {"band_gap_eV": 0.85, "gap_type": "direct", "least_direct_gap_eV": 0.85, "band_gap_with_spin_orbit_eV": null}, "structure": {"cell": {"a": 10.964, "b": 6.371, "c": 7.325, "beta": 117.48}, "sites": [["Cs", "4i", 0.1278, 0, 0.3791], ["Pu", "4i", 0.3614, 0, 0.0398], ["F", "4i", 0.4062, 0, 0.728], ["F", "8j", 0.1899, 0.239, 0.7838]], "relaxed_in": "r²SCAN", "starting_structure": "a calculated one from the Alexandria database"}, "ground_state": {"method": "r²SCAN", "program": "dft", "energy_above_hull_meV_per_atom": 99, "band_gap_eV": 0.45, "band_gap_with_spin_orbit_eV": 0.35, "magnetic_order": "antiferromagnetic", "kind_of_order_is_decided_in_this_method": false}, "notes_on_the_results": {"notes": ["HSE06 with spin–orbit coupling isn't set up here for magnets. The change that the coupling makes in r²SCAN would leave a gap of 0.74 eV, but what it does to this partly filled shell there needn't hold in HSE06.", "The remaining notes are on the crystal's structure and ground state.", "The crystal's relaxation began in space group R-3m with 10 atoms in the primitive cell, and didn't keep that symmetry.", "The ground state's moments on plutonium are the spins alone, without the orbital moments that spin–orbit coupling brings. The real moments on plutonium, and their order, may be quite different, or they may vanish.", "The magnetic order is undecided, since the states that were compared may fill their orbitals differently."]}, "run_times": {"this_property": ["HSE06 single point with band energies (20 atoms, 24 k-points, bands at 5 k-points, spin-polarised): 11 min on 16 vCPUs (Intel Xeon).", "PBEsol+U single point, 2 runs (20 atoms, 9 k-points, spin-polarised): 61 to 68 s each on 4 vCPUs (Intel Xeon).", "PBEsol+U search for the lowest filling of the orbitals (20 atoms, 9 k-points, spin-polarised, light settings): 8.4 min on 4 vCPUs (Intel Xeon).", "HSE06 single point (20 atoms, 24 k-points, spin-polarised): 9.8 min on 16 vCPUs (Intel Xeon).", "Together these used 6.3 vCPU-hours."]}}